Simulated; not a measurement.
{"material": "amorphous Ge₄₇S₅₃", "nominal_atomic_percent": {"Ge": 47.0, "S": 53.0}, "how_its_cells_were_made": "A learned potential (a NEP) cooled 6 melts of about 100 atoms (starting temperature 1200 K) at 0.7 K/ps, under 0.3 GPa, and another, PET-MAD, annealed them. VASP, in r²SCAN+rVV10 without spin, then relaxed each glass's atoms and volume at 0 K. The melts were cooled under a load, which was chosen to bring six trial glasses near their measured densities. So fast a quench leaves more disorder than a real glass has, and the composition may really crystallise or unmix.", "cells": 6, "density": {"method": "The volume that VASP's r²SCAN+rVV10 gave after the learned potential's quench.", "known_error": "It was about 4% under the measured density in 32 chalcogenide glasses and films.", "g_per_cm3": 3.5}, "thermal_conductivity": {"method": "Calculated by the harmonic theory of Allen and Feldman, in r²SCAN+rVV10 without spin, by our plane-wave PAW DFT code. That relaxed each cell's atoms again at its volume, to 0.003 eV/Å, and found its force constants by perturbation theory, at 300 eV and Γ. They were interpolated to 4×4×4 wavevectors, with the long-ranged forces of the Born charges. A mode's diffusivity sums its couplings to the others by the heat flux, and we gave that sum's delta function a Gaussian's standard deviation of 0.55 to 0.57 meV, which is four spacings of the lower half of the modes. The modes have Bose–Einstein statistics, and the structure is frozen at every temperature. Anharmonicity, the long free paths of sound waves, any electrons' heat and a film's interfaces are left out.", "known_error": "It usually reads low, and it failed its check on changes. For about 35 chalcogenide glasses and films at room temperature, it gave a median of about 0.75 of the measured value, and 0.6 to 1.15 for eight in ten. Most bulk selenides read about 0.7, as did Ge₂Sb₂Te₅, the best-measured film, while one laboratory's films and two Te-rich glasses mostly read high. It followed the changes among bulk Ge–Ga–Se glasses, but among like tellurides it did worse than assuming none. Other temperatures are unchecked, and many such glasses soften or crystallise below 600 K.", "numerical_tests": "In tests on about ten chalcogenide cells, another k-point moved the value at 300 K by up to 4%, and the recommended 500 eV by about 1% at most. Leaving out the Born charges' forces lowered it by 2 to 6%. VASP's force constants, with our own sum, gave 7% more in one cell. Twice the atoms moved GeSe₂'s by −1 ± 3%.", "at_300_k_w_per_m_k": 0.252, "its_standard_error_over_the_cells": 0.005, "by_cell_at_300_k_w_per_m_k": {"1": 0.263, "2": 0.24, "3": 0.255, "4": 0.256, "5": 0.264, "6": 0.231}, "thermal_diffusivity_at_300_k_mm2_per_s": 0.162, "by_temperature_w_per_m_k": {"100 K": 0.202, "150 K": 0.227, "200 K": 0.24, "250 K": 0.247, "300 K": 0.252, "400 K": 0.256, "500 K": 0.258, "600 K": 0.26}}, "minimum_thermal_conductivity": {"method": "Cahill and Pohl's formula, for comparison, with the speeds of sound from Voigt's averages of VASP's r²SCAN+rVV10 elastic constants. For those a learned potential proposed how the ions follow a strain.", "known_error": "It reads high. For about 35 chalcogenides, the value at 300 K was a median 1.3 times the measured one, and 1.1 to 2.1 for eight in ten. Such cells' Young's moduli average about 14% under the measured ones, so the speeds are probably a little low.", "longitudinal_and_transverse_speeds_km_per_s": [3.34, 1.92], "at_300_k_w_per_m_k": 0.46, "at_high_temperature_w_per_m_k": 0.48}, "thermodynamics": {"method": "Our harmonic sums over the same r²SCAN+rVV10 modes of our DFT code, at constant volume.", "known_error": "They weren't checked against measurements. They leave out anharmonicity, expansion, the glass transition and the configurational entropy.", "heat_capacity_j_per_g_k": {"100 K": 0.275, "150 K": 0.355, "200 K": 0.401, "250 K": 0.428, "300 K": 0.444, "400 K": 0.462, "500 K": 0.471, "600 K": 0.476}, "vibrational_entropy_at_300_k_j_per_k_and_mole_of_atoms": 32.9, "zero_point_energy_mev_per_atom": 36.7}, "vibrations": {"method": "Our sums over the same harmonic r²SCAN+rVV10 modes and Allen–Feldman diffusivities of our DFT code, with the cells pooled. A participation ratio is 1 where all atoms share a mode's energy equally.", "known_error": "They weren't checked against measurements. In four cells of various glasses, VASP's wavenumbers agreed within about 5 cm⁻¹ (root mean square). So small a cell describes the lowest band poorly, and overstates a localised mode's participation ratio.", "columns": ["per cent of the modes", "their mean diffusivity in mm²/s", "per cent of the conductivity at 300 K", "their mean participation ratio at Γ", "per cent of the infrared intensity at Γ, by the Born charges of every cell"], "by_wavenumber_per_cm": {"0 to 50": [7.1, 0.498, 24.1, 0.41, 1.4], "50 to 100": [19.1, 0.27, 34.7, 0.44, 4.4], "100 to 150": [18.0, 0.163, 19.3, 0.41, 7.8], "150 to 200": [11.6, 0.09, 6.7, 0.29, 9.3], "200 to 250": [8.7, 0.062, 3.3, 0.16, 12.8], "250 to 300": [9.8, 0.068, 3.9, 0.16, 20.9], "300 to 350": [11.9, 0.073, 4.8, 0.16, 23.5], "350 to 400": [10.1, 0.051, 2.7, 0.13, 16.0], "400 to 450": [3.6, 0.021, 0.4, 0.07, 3.7]}}, "dielectric_response": {"method": "Perturbation theory in r²SCAN+rVV10 by our DFT code, on one shifted k-point, with the ions' part from the harmonic modes at Γ. One soft mode can dominate that part in a cell, so these are medians over every cell.", "known_error": "These weren't checked against measurements, and defect levels in a quenched cell's gap can inflate them. In 99 chalcogenide cells the electronic constant was a median 6% above that of a method in VASP, and the static one 9%. In cells 1, 4 and 6, the program warned that the k-points may be too few for this response.", "electronic_dielectric_constant": 8.38, "static_dielectric_constant": 18.7, "mean_born_charges_e": {"Ge": 2.28, "S": -2.02}}, "run_times": ["r²SCAN+rVV10 relaxation, perturbation theory with a field and Allen–Feldman sums in our DFT code, 6 runs (100 atoms): 534 to 666 s each on 16 vCPUs (AMD EPYC)."]}